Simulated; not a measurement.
{"formula": "Sr2GaGeN", "space_group": "P2_1/m", "property": "point defect", "of": {"defect": "Cr on Ga's site"}, "method": {"name": "HSE06 supercell at one k-point, with the atoms held where r²SCAN left them after a search in PBEsol, and corrected for its size", "program": "VASP 6.6.1, with our DFT code for the band gap and the permittivities, and pydefect 0.10.1 for the correction", "known_error": "Twelve levels of V to Ni in five semiconductors, none an oxide or halide, lay 0.2 eV too near the valence band on average and up to 0.75."}, "notes": ["Charges from +3 to −1 were calculated, in a supercell of 50 atoms whose images lie 10.1 Å apart. There, at one mean-value k-point, away from Γ, VASP relaxed 26 defect structures with PBEsol, and then, with r²SCAN, the best at each charge that the defect held. A relaxation stops, often at its first step in the second functional, once it is predicted to gain under 4 meV more in the first or 8 meV in the second, and that gain is counted. One that runs out of steps may have up to 50 meV left. The size correction (after Kumagai and Oba) uses a static permittivity of 15 to 29 by axis.", "Where Cr has a partly filled d or f shell, its levels are less sure, since its structures and spins come from semilocal functionals, and a hybrid too can misplace such a shell.", "Only the nearest neighbours are listed, so longer bonds may be left out."], "caution": "The crystal's structure or ground state is in some doubt; see the notes after the results.", "values": {"host_band_gap_eV": 0.5, "stable_charges": [0], "transition_levels": []}, "structure": {"cell": {"a": 6.915, "b": 4.065, "c": 8.772, "beta": 108.63}, "sites": [["Sr", "2e", 0.1871, 0.25, 0.3776], ["Sr", "2e", 0.2016, 0.25, 0.9661], ["Ga", "2e", 0.5351, 0.25, 0.7533], ["Ge", "2e", 0.6747, 0.25, 0.2987], ["N", "2e", 0.8224, 0.25, 0.8293]], "relaxed_in": "r²SCAN", "starting_structure": "a calculated one from the Materials Project"}, "ground_state": {"method": "r²SCAN", "program": "our DFT code", "energy_above_hull_meV_per_atom": 0, "magnetic_order": "none"}, "notes_on_the_results": {"notes": ["VASP then ran HSE06 on three of the defect's structures and on the perfect cell, with the atoms held. Those are the states that were stable in r²SCAN or might become so, with any other spin that lay lowest in PBEsol but that neither of the two could hold, and the hybrid hasn't tested any other charge. The valence-band top is the perfect cell's highest level, moved by r²SCAN's step from its k-point to the true top, and the gap of 0.5 eV is HSE06's by our DFT code.", "The defect is neutral at every Fermi level, with no level found in the gap. No positive state was found to be stable in the gap (though the crossing (+1/0) lies only 0.14 eV inside the valence band). No negative state was found to be stable in the gap (though the crossing (0/−1) lies only 0.05 eV inside the conduction band).", "Counting from the valence-band top, the study from r²SCAN's energies, in the same gap, has no level in the gap.", "At a charge of 0, with three unpaired electrons and 85% of the atoms' spin on one Cr, it has 1 N at 1.73 Å and 2 Ge at 2.48 Å, where Ga had 1 N at 1.88 Å and 2 Ge at 2.45 Å.", "The remaining notes are on the crystal's structure and ground state.", "In r²SCAN, a gap as narrow as this crystal's is often half the real one, or less."]}, "run_times": {"this_property": ["Our DFT code, r²SCAN single point (10 atoms, 36 k-points): 8 s on 4 vCPUs (AMD EPYC).", "Our DFT code, HSE06 single point with band energies (10 atoms, 72 k-points, bands at 3 k-points): 1.8 min on 16 vCPUs (AMD EPYC).", "Our DFT code, r²SCAN single point with band energies (10 atoms, 96 k-points, bands at 4 k-points): 13 s on 4 vCPUs (AMD EPYC).", "Our DFT code, r²SCAN DFPT Γ-point phonons, permittivity and Born charges with their ground state (10 atoms, 96 k-points, 672-point k-mesh for the density and further k-points of its own for the field's response): 3.1 min on 16 vCPUs (AMD EPYC).", "pydefect, finite-size charge corrections, 29 runs: 2 to 3 s each on 4 vCPUs, summing to 73 s.", "Its runs, timed or not, include those on the perfect crystal, and the semilocal search for the defect's structures."]}}